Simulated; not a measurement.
{"formula": "ZrTi4Ru5", "space_group": "P4/mmm", "property": "optical response and colour of a metal", "method": {"name": "r²SCAN", "program": "dft", "known_error": "In our tests on 21 metals, its reflectance near 633 nm missed the measured one by 4 percentage points in the median, but by 19 to 28 in copper, TiN and AuAl₂, and in an earlier test by 38 in VN."}, "notes": ["The spectrum is that of independent particles, without local fields or spin–orbit coupling. The free electrons' damping isn't calculated, but taken as 0.1 eV. The transitions between bands are smeared by 0.1 eV, and their lifetimes, which would smooth peaks and dips, are left out.", "A reflectance is a flat surface's at normal incidence, and the colour is that of its mirror reflection in daylight. They and ε are means over polarisations. The film is free-standing and has that mean ε, and the sunlight is AM1.5G. The sphere is far smaller than the wavelength, and a value for a range is a mean over photon energy.", "The lowest plasmon is taken as the first energy at which ε₁ rises through zero with an ε₂ under 2, or under 5 if that zero is sharp. The strongest peak of energy loss can lie far higher. Over 8 eV ε₁ often grazes zero, so the plasmon can be many eV wide, and another zero could have counted. Its energy hasn't been tested against measurement."], "values": {"unscreened_plasma_energy_of_free_electrons_eV": 4.43, "least_unscreened_plasma_energy_over_polarisations_eV": 4.15, "polarisation_of_plasmon_and_onset": "none, as they are those of the mean ε", "lowest_plasmon_eV": 11.01, "interband_onset_eV": null, "reflectance_percent": {"450 nm": 63, "550 nm": 58, "633 nm": 58, "650 nm": 58}, "permittivity_at_633_nm": {"ε1": 21, "ε2": 36}, "interband_ε2": {"0.5 eV": 18, "0.75 eV": 23, "1 eV": 20, "1.25 eV": 19, "1.5 eV": 21, "2 eV": 35, "3 eV": 27, "5 eV": 15}, "colour_CIELAB": {"L*": 81, "a*": 1, "b*": -3, "C*": 3}, "sunlight_absorbed_by_an_opaque_piece_percent": 43, "daylight_through_a_10_nm_film_percent": 11, "width_of_hyperbolic_range_eV": 0.0, "absorption_of_a_small_sphere_in_water_um2_per_um3": {"400 to 700 nm": 6.8, "700 to 1350 nm": 3.2}, "mean_interband_ε2_from_800_to_2500_nm": 20}, "structure": {"cell": {"a": 3.103, "c": 15.573}, "sites": [["Zr", "1a", 0, 0, 0], ["Ti", "2g", 0, 0, 0.2061], ["Ti", "2g", 0, 0, 0.4021], ["Ru", "1d", 0.5, 0.5, 0.5], ["Ru", "2h", 0.5, 0.5, 0.1097], ["Ru", "2h", 0.5, 0.5, 0.3045]], "relaxed_in": "r²SCAN", "starting_structure": "a calculated one from the Alexandria database"}, "ground_state": {"method": "r²SCAN", "program": "dft", "energy_above_hull_meV_per_atom": 27, "magnetic_order": "none"}, "notes_on_the_results": {"notes": ["The free electrons' plasma energy is 4.43 eV (4.6 across c and 4.2 along c). The mean ε₁ first rises through zero at 0.81 eV, but with an ε₂ of 25 that is too damped to count as a plasmon. The lowest zero that is sharp, or has little loss, is the plasmon at 11.01 eV.", "Up to 8 eV, the mean ε₂ of the transitions between bands has a local peak of 39 at 2.6 eV. It is already over 1 at 0.3 eV, the lowest energy that is looked at, so no onset is given. A clear window, in which it stays under 1 just above the plasmon, is looked for only where the plasmon lies under 5 eV.", "Between 0.5 and 5 eV, a small sphere of it in water absorbs with its most prominent peak at 0.88 eV, where its cross-section for each volume is 3.7 μm² per μm³ and ε is 3.9 + 21i for the polarisation that absorbs most. By 5 eV that cross-section has risen further, to 31. The sphere's plasmon needs ε₁ near −3.5 and a small ε₂.", "From 3.39 eV to 3.64 eV, ε₁ is negative for one polarisation and positive for another, and that is the widest of several such stretches. But to count as hyperbolic it has to be larger in size than ε₂ in both, and no such range is 0.05 eV wide. Within that stretch it comes nearest at 3.48 eV, where ε is −0.88 + 25i across c and 0.88 + 24i along c."]}, "run_times": {"this_property": ["r²SCAN single point with independent-particle optics (10 atoms, 392 k-points, 168 bands, k·p interpolation between the k-points): 2.5 min on 4 vCPUs (AMD EPYC)."]}}